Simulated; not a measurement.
{"material": "amorphous SiO₂/largely crystalline HfO₂ with an oxide layer of 75% Eu and 25% Pr", "family": "dipole layers between amorphous silica and largely crystalline hafnia", "design": {"dopant": "Eu", "codopant": "Pr", "share": 25}, "added_cations_1e14_per_cm2": {"Eu": 5.44, "Pr": 1.81}, "method": "Learned potentials made this structure. NEP89 quenched the two films, and PET-MAD relaxed them, and then, with every mass set to 25 u, melted the middle of the stack at 5000 K, held it at 3200 K for 4.5 ps, cooled it to 1400 K in 9 ps and then to 100 K, and relaxed it. r²SCAN in VASP at 420 eV (PAW, Γ point, dipole correction) then relaxed it for up to 12 steps, towards 0.12 eV/Å. Atoms tagged 0 stayed where the potentials put them, and those tagged 2 moved as one body. A threshold shift is the vacuum step of a blank, which is the same stack with a layer of HfO₂, less this stack's. The learned potential is poor for open 4f shells, so it melted Y in place of Eu, and only the DFT relaxation tells the two apart. There Eu is trivalent, with its 4f electrons held in the core, so their levels are left out of the gap. The learned potential is poor for open 4f shells, so it melted La in place of Pr, and only the DFT relaxation tells the two apart. There Pr is trivalent, with its 4f electrons held in the core, so their levels are left out of the gap. Our DFT code has no PAW file of Eu, Gd or Yb with 4f in the core, so VASP calculated these cells. The undoped ones are our DFT code's.", "check_against_measurements": "This method missed its check: for six elements, differences between mean shifts were 0.32 V off, where 0.25 was allowed and predicting no change gives 0.44. That supports a large change's direction, and not its size. The other quantities are unchecked. No measured shift was compared for Eu. No measured shift was compared for Pr.", "limits": "There is no silicon channel, gate metal or fixed charge, and the layer was put at the interface by hand. The potentials have no explicit long-range electrostatics. PET-MAD's energies favour large dipoles more than r²SCAN's do, so it probably exaggerates differences between layers. The slab's free faces can set its gap. The melt's height is fixed by an assumed volume for each oxide, which the added thickness mostly repeats.", "note": "This is one small glass. Its step scatters from glass to glass by 0.6 to 1.2 V, depending on the layer, so only the mean of many is a prediction. A state's shares are of its weight inside VASP's PAW spheres, and another division would give other shares.", "caution": "Some of these results are doubtful; see the notes after them.", "zero_of_the_shifts": "The blank only adds HfO₂ to HfO₂, which should shift nothing, yet its vacuum step lies 0.26 ± 0.05 V from that of the stack with no layer, for an unknown cause. So the zero of these shifts is unsure by about that much, and those from the blank were mostly more negative than the measured ones.", "threshold_shift_of_all_cells_V": {"mean": -0.383, "standard_error": 0.066, "cells": 128, "mean_from_the_stack_with_no_layer": -0.118}, "r2SCAN": {"vacuum_step_hafnia_less_silica_eV": -1.3, "slab_gap_eV": 4.025, "highest_filled_state_shares": {"O": 0.94, "Si": 0.0, "Hf": 0.06, "Eu": 0.0, "Pr": 0.0}, "lowest_empty_state_shares": {"O": 0.21, "Si": 0.01, "Hf": 0.49, "Eu": 0.22, "Pr": 0.07}, "threshold_shift_V": -0.561, "largest_force_left_eV_per_angstrom": 0.252, "dopants": {"Eu": {"effective_coordination_number": 5.26, "oxygen_bond_angstrom": 2.313, "share_of_its_oxygens_on_Si": 0.5, "share_of_its_oxygens_on_Hf": 0.62}, "Pr": {"effective_coordination_number": 5.09, "oxygen_bond_angstrom": 2.387, "share_of_its_oxygens_on_Si": 0.36, "share_of_its_oxygens_on_Hf": 0.73}}, "Si_O_Si_bridges": 40, "oxygens_on_one_Si": 16, "O_O_bonds": 0}, "structure_from_the_learned_potentials": {"cell_angstrom": [10.5, 10.5, 29.0], "elements": "O O O O Si O Si O O O O O Si O O Si Si Si O Si Si O O O Si O Si O O Si O O O Si O O O O O Si Si O O Si O O O O O Si Si O O O O O O Si Si O Si O O O Si Si O O Si O O Si O Hf Hf O O O O O O O O O O O O Hf O O Hf Hf O O O Hf Hf O O Hf O Hf Hf O Hf Hf Hf Hf O O Hf O Hf O O O O O O O O O O Hf O O O O Hf Hf Hf Hf O O O O Hf O Hf O O Hf O O O O Eu O O O Eu Eu Pr O Eu Eu O O Pr O Eu O O O", "tags": "01001111001000010100011011110001001000001110110010001011111100011010110121211222221112211222122211121112112111222212111121112122211212222221211111111111111111111111", "positions_angstrom": [[7.958, 3.794, 7.538], [6.347, 8.979, 10.024], [5.118, 6.359, 5.238], [9.864, 5.05, 5.987], [3.162, 9.078, 9.516], [0.618, 3.047, 9.603], [3.029, 3.381, 11.036], [2.454, 4.822, 14.719], [9.252, 0.925, 7.689], [0.346, 1.408, 5.556], [4.499, 2.997, 11.577], [6.62, 9.999, 7.552], [1.799, 3.466, 8.5], [5.679, 4.941, 7.327], [5.818, 0.955, 5.379], [8.456, 7.163, 12.243], [1.825, 1.175, 6.234], [3.727, 4.475, 15.768], [1.164, 7.209, 6.445], [4.845, 2.131, 5.93], [5.746, 4.946, 5.694], [6.265, 3.512, 9.622], [8.048, 0.547, 9.963], [1.703, 10.051, 6.239], [0.523, 1.805, 10.665], [4.291, 3.025, 15.393], [9.443, 4.882, 13.894], [7.073, 2.818, 12.042], [5.318, 7.782, 7.568], [0.31, 5.913, 7.019], [3.46, 8.271, 5.893], [10.113, 1.868, 11.954], [8.858, 8.914, 8.718], [5.643, 9.071, 8.501], [3.85, 7.692, 10.029], [2.117, 8.838, 8.318], [7.311, 4.863, 5.229], [4.976, 3.59, 5.178], [1.847, 2.175, 7.522], [2.095, 8.552, 6.72], [9.551, 7.532, 9.374], [7.014, 7.729, 12.768], [7.31, 10.33, 12.342], [9.296, 1.217, 6.06], [0.397, 4.745, 13.14], [3.093, 3.746, 9.45], [4.357, 10.012, 8.819], [9.771, 6.56, 8.044], [8.482, 7.036, 10.582], [6.4, 3.652, 8.011], [5.002, 7.804, 5.968], [8.697, 2.614, 5.484], [0.399, 7.774, 10.177], [8.28, 0.032, 5.51], [0.125, 0.414, 9.843], [5.638, 0.993, 10.74], [2.676, 4.662, 11.958], [9.244, 0.004, 9.007], [6.845, 10.37, 10.786], [2.927, 4.557, 17.175], [6.719, 10.214, 5.915], [3.318, 1.574, 5.656], [5.481, 2.404, 7.44], [5.906, 4.456, 17.847], [5.85, 6.777, 16.144], [8.514, 4.124, 6.041], [2.561, 9.791, 10.832], [6.064, 8.851, 5.29], [5.973, 2.614, 10.945], [8.474, 5.638, 12.859], [1.253, 4.799, 7.751], [1.908, 5.322, 13.248], [6.329, 2.429, 21.999], [9.223, 7.456, 16.023], [7.794, 2.426, 23.391], [7.315, 0.702, 14.899], [1.164, 5.849, 18.565], [1.076, 5.929, 22.002], [1.076, 9.433, 21.998], [1.079, 2.432, 22.008], [9.052, 9.442, 21.801], [3.84, 7.683, 23.757], [7.615, 9.635, 18.714], [9.645, 7.998, 12.944], [9.4, 4.305, 17.919], [6.646, 4.174, 23.821], [3.803, 9.443, 21.802], [7.501, 0.18, 16.944], [6.347, 1.906, 17.207], [3.838, 4.181, 23.768], [5.216, 7.677, 22.292], [7.799, 5.926, 23.39], [5.272, 0.57, 19.983], [1.401, 7.682, 23.81], [9.054, 2.43, 21.809], [5.21, 0.679, 22.291], [5.658, 2.444, 19.212], [4.668, 0.208, 14.599], [3.045, 8.638, 18.458], [10.46, 0.682, 22.293], [0.256, 9.698, 18.172], [1.227, 7.875, 18.193], [9.329, 9.459, 19.625], [6.652, 7.677, 23.817], [9.649, 5.856, 19.489], [4.872, 9.257, 19.025], [7.799, 9.43, 23.387], [9.497, 2.541, 19.469], [0.604, 2.43, 15.805], [10.044, 0.728, 20.177], [2.548, 5.929, 23.387], [6.326, 9.428, 22.002], [2.547, 2.43, 23.396], [9.086, 4.181, 23.765], [10.422, 7.743, 20.12], [1.394, 0.679, 23.82], [2.576, 0.358, 16.511], [5.394, 10.083, 17.226], [7.998, 8.99, 15.727], [1.03, 2.525, 18.491], [9.086, 0.678, 23.766], [5.331, 7.693, 20.153], [10.468, 4.144, 20.245], [5.842, 5.883, 19.281], [6.643, 0.679, 23.816], [5.452, 8.02, 15.159], [3.836, 0.682, 23.764], [1.398, 4.183, 23.822], [10.464, 7.682, 22.289], [4.396, 1.3, 16.416], [6.396, 9.501, 14.054], [10.462, 4.178, 22.296], [7.712, 5.962, 19.471], [9.053, 5.932, 21.805], [9.09, 7.683, 23.758], [3.806, 5.927, 21.805], [2.547, 9.434, 23.386], [3.803, 2.434, 21.81], [5.211, 4.175, 22.296], [0.933, 7.852, 16.204], [6.327, 5.925, 22.005], [0.779, 1.091, 17.162], [9.134, 1.303, 17.524], [5.459, 7.184, 17.671], [2.14, 2.006, 11.285], [3.87, 2.257, 18.237], [3.589, 0.41, 12.464], [4.798, 9.092, 12.67], [2.056, 9.874, 13.537], [9.911, 5.708, 15.24], [8.411, 1.769, 13.243], [2.642, 3.819, 19.285], [4.943, 7.092, 11.795], [9.459, 7.313, 17.91], [0.731, 4.397, 16.614], [7.599, 3.854, 16.778], [7.403, 6.247, 16.036], [8.681, 3.595, 14.515], [3.026, 8.829, 15.232], [7.6, 2.818, 19.351], [1.063, 8.514, 12.052], [4.828, 5.633, 15.518], [4.881, 4.169, 20.122], [2.267, 6.902, 13.102]]}, "structure_after_r2SCAN": {"cell_angstrom": [10.5, 10.5, 29.0], "elements": "O O O O Si O Si O O O O O Si O O Si Si Si O Si Si O O O Si O Si O O Si O O O Si O O O O O Si Si O O Si O O O O O Si Si O O O O O O Si Si O Si O O O Si Si O O Si O O Si O Hf Hf O O O O O O O O O O O O Hf O O Hf Hf O O O Hf Hf O O Hf O Hf Hf O Hf Hf Hf Hf O O Hf O Hf O O O O O O O O O O Hf O O O O Hf Hf Hf Hf O O O O Hf O Hf O O Hf O O O O Eu O O O Eu Eu Pr O Eu Eu O O Pr O Eu O O O", "tags": "01001111001000010100011011110001001000001110110010001011111100011010110121211222221112211222122211121112112111222212111121112122211212222221211111111111111111111111", "positions_angstrom": [[7.958, 3.794, 7.538], [6.418, 8.982, 9.945], [5.118, 6.359, 5.238], [9.864, 5.05, 5.987], [3.154, 9.066, 9.53], [0.696, 3.019, 9.656], [3.249, 3.326, 10.832], [2.149, 4.43, 14.192], [9.252, 0.925, 7.689], [0.346, 1.408, 5.556], [4.694, 3.12, 11.513], [6.62, 9.999, 7.552], [1.799, 3.466, 8.5], [5.679, 4.941, 7.327], [5.818, 0.955, 5.379], [8.237, 7.016, 12.076], [1.825, 1.175, 6.234], [3.44, 4.111, 15.206], [1.164, 7.209, 6.445], [4.845, 2.131, 5.93], [5.746, 4.946, 5.694], [6.393, 3.489, 9.616], [8.179, 0.533, 10.007], [1.703, 10.051, 6.239], [0.759, 1.646, 10.563], [3.869, 2.584, 14.888], [9.33, 4.738, 13.411], [7.31, 2.668, 12.028], [5.318, 7.782, 7.568], [0.31, 5.913, 7.019], [3.46, 8.271, 5.893], [10.534, 1.449, 11.962], [8.858, 8.914, 8.718], [5.643, 9.071, 8.501], [3.84, 7.674, 9.991], [2.117, 8.838, 8.318], [7.311, 4.863, 5.229], [4.976, 3.59, 5.178], [1.847, 2.175, 7.522], [2.095, 8.552, 6.72], [9.538, 7.533, 9.338], [6.804, 7.542, 12.57], [7.441, 10.114, 12.242], [9.296, 1.217, 6.06], [0.22, 4.651, 12.53], [3.225, 3.69, 9.255], [4.357, 10.012, 8.819], [9.771, 6.56, 8.044], [8.427, 7.021, 10.463], [6.4, 3.652, 8.011], [5.002, 7.804, 5.968], [8.697, 2.614, 5.484], [0.344, 7.782, 10.2], [8.28, 0.032, 5.51], [0.265, 0.358, 9.653], [5.752, 1.0, 10.713], [2.685, 4.625, 11.612], [9.301, -0.016, 8.976], [6.904, 10.33, 10.722], [2.636, 4.273, 16.599], [6.719, 10.214, 5.915], [3.318, 1.574, 5.656], [5.481, 2.404, 7.44], [5.599, 4.102, 17.32], [5.594, 6.358, 15.434], [8.514, 4.124, 6.041], [2.476, 9.727, 10.848], [6.064, 8.851, 5.29], [6.166, 2.588, 10.953], [8.235, 5.428, 12.49], [1.253, 4.799, 7.751], [1.73, 5.176, 12.803], [6.073, 2.228, 21.399], [8.99, 7.263, 15.351], [7.538, 2.225, 22.792], [7.253, 0.549, 14.718], [0.86, 5.531, 17.997], [0.82, 5.728, 21.402], [0.821, 9.232, 21.399], [0.823, 2.231, 21.409], [8.796, 9.241, 21.201], [3.584, 7.482, 23.158], [7.335, 9.308, 18.346], [9.352, 7.755, 13.056], [9.068, 3.99, 17.367], [6.39, 3.973, 23.221], [3.547, 9.242, 21.202], [7.096, -0.139, 16.659], [5.956, 1.547, 16.911], [3.583, 3.98, 23.168], [4.96, 7.476, 21.692], [7.543, 5.725, 22.79], [4.968, 0.44, 19.571], [1.146, 7.48, 23.211], [8.799, 2.229, 21.21], [4.954, 0.478, 21.691], [5.356, 2.326, 18.822], [4.649, -0.082, 14.576], [2.591, 8.35, 17.985], [10.204, 0.481, 21.694], [-0.164, 9.365, 17.569], [0.809, 7.52, 17.626], [9.064, 9.251, 19.126], [6.396, 7.476, 23.217], [9.283, 5.577, 18.847], [4.233, 9.147, 18.864], [7.543, 9.229, 22.788], [9.184, 2.301, 18.92], [0.038, 1.696, 15.133], [9.892, 0.512, 19.604], [2.293, 5.728, 22.788], [6.07, 9.227, 21.402], [2.291, 2.229, 22.796], [8.83, 3.98, 23.165], [10.08, 7.485, 19.519], [1.139, 0.478, 23.22], [2.275, 0.152, 16.325], [4.881, 9.724, 17.064], [7.557, 8.692, 15.417], [0.666, 2.301, 17.78], [8.83, 0.477, 23.166], [4.982, 7.482, 19.54], [10.203, 3.909, 19.656], [5.504, 5.688, 18.579], [6.387, 0.478, 23.217], [5.113, 7.618, 14.489], [3.581, 0.481, 23.164], [1.142, 3.982, 23.223], [10.208, 7.481, 21.689], [4.047, 1.08, 16.21], [6.288, 9.339, 13.766], [10.207, 3.977, 21.697], [7.366, 5.779, 18.817], [8.797, 5.731, 21.205], [8.835, 7.482, 23.158], [3.55, 5.726, 21.205], [2.292, 9.232, 22.786], [3.548, 2.233, 21.21], [4.955, 3.974, 21.696], [0.693, 7.729, 15.665], [6.071, 5.724, 21.406], [0.38, 0.672, 16.705], [8.719, 1.023, 17.199], [5.006, 6.708, 16.905], [2.406, 1.926, 11.055], [3.546, 2.092, 17.908], [3.494, 0.388, 12.545], [4.851, 9.213, 12.326], [2.076, 9.671, 13.615], [9.864, 5.582, 14.708], [8.716, 1.432, 13.206], [2.208, 3.715, 18.801], [4.589, 7.015, 11.924], [9.233, 6.902, 17.228], [0.356, 3.878, 15.941], [7.286, 3.401, 16.207], [7.171, 5.939, 15.378], [8.802, 3.448, 14.227], [3.031, 8.581, 15.364], [7.303, 2.645, 18.871], [0.877, 8.534, 12.146], [4.651, 5.126, 14.796], [4.612, 4.07, 19.59], [2.133, 6.745, 12.868]]}, "notes_on_the_results": {"known_limit": "Where our DFT code holds a lanthanide's 4f shell in the core, it uses pslibrary's PAW files with an added f projector. That projector was set by agreement with VASP, so a repeat in VASP isn't wholly independent. "}, "run_times": ["melt and quench of 2 cells with the learned potential PET-MAD, 64 runs (164 atoms): 2,054 to 5,279 s each on 4 vCPUs (AMD EPYC, Intel Xeon).", "r²SCAN relaxation in VASP, 128 runs (164 atoms): 1,186 to 5,922 s each on 16 vCPUs (AMD EPYC, Intel Xeon).", "HSE06 single point in VASP, 4 runs (164 atoms): 1,214 to 2,394 s each on 16 vCPUs (AMD EPYC)."]}